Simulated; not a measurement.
{"fragment": "MoN", "formula": "MoN", "face": "Mo(111)", "about": "Part of a network of reactions for the thermal atomic layer deposition of Mo on itself. The slab was cut from the crystal at rev-vdW-DF2's lattice (a = 3.149 Å), and is 9.7 Å thick, with its lowest 50% of atoms held. In rev-vdW-DF2 its surface energy is 8% above that of the lowest face that was tried, (110). In rev-vdW-DF2's tests of this slab with Cl, CO and an adatom, a finer k-mesh than the energies' moved an energy of adsorption by up to 0.03 eV (1.5%), a wider cell (where the site was the same) by 0.010 eV (0.6%), and more held layers by 0.06 eV (3.7%), where the percentages are of those energies' mean size.", "method": "Plane-wave PAW DFT. rev-vdW-DF2 made the structures and vibrations, from starts that learned potentials proposed, and r²SCAN+rVV10, optB88-vdW and RPBE are single points on those structures. optB88-vdW is close kin to rev-vdW-DF2, so their agreement shows little, and RPBE has no dispersion, so it binds large fragments too weakly. A star marks what is adsorbed. Each fragment is alone in its cell on a clean face, where a film that grows is crowded and rough. Energies are electronic, with no zero-point energy unless they say so. The slab is Mo84, with its lowest 42 atoms held, in a cell of 1.20 nm² by 25 Å, with a dipole correction. Its k-mesh is 2×2 shifted for structures and 3×3 shifted for energies, which are extrapolated from a Gaussian smearing of 0.2 eV. Each energy had a search for lower electronic states. rev-vdW-DF2's also tested for a magnet, and the other methods have spin only where it found one. Free molecules and solids were relaxed in rev-vdW-DF2 too, in cells and meshes of their own, and each method has one cutoff for them and the slab. Atoms count as bonded within 1.22 times the sum of their covalent radii plus 0.1 Å, and hollows of different stacking aren't told apart. Wavenumbers are with the slab held still, so by the reduced mass the stretch of a bond to one of its atoms is too low, by up to about half where that atom is much the lighter.", "search": "The learned potential PET-MAD relaxed 40 starts, which were made by docking it at random sites. It then tried 16 changes to the lowest. Another learned potential relaxed 48 more starts. DFT relaxed 5 of the proposed structures.", "known_errors": ["Against 9 binding energies of H, O and small molecules on Ru, Rh and Ir, derived from measurements, the mean absolute error was 0.33 eV (29% of the mean size) in rev-vdW-DF2, 0.49 (43%) in r²SCAN+rVV10, 0.33 (29%) in optB88-vdW and 0.29 (25%) in RPBE. In rev-vdW-DF2, all of them were too strong. RPBE's error is mostly that of NH₃ and two alkanes, which it binds too weakly or not at all. In rev-vdW-DF2, 7 differences between them of over 0.2 eV (0.61 on average) were 25% off, and 100% had the right sign. So rev-vdW-DF2 missed our pass mark (0.2 eV and 25%, with differences under 50% off and 85% right in sign). Trends between faces are barely tested. No measured case had a halogen, a precursor or a large ligand, or was on Mo or a compound.", "In all 26 whole reactions that were checked against tabulated enthalpies (of metal halides, carbonyls and RuO₄), all four methods put the way from the gaseous precursor to the film too far uphill, by a mean 1.6 to 1.9 eV a molecule (47% to 57% of the mean size). Their spread doesn't show this error, and how it's shared among the steps is unknown.", "A random 75 early fragments were searched again, about three times as hard and from another seed. In rev-vdW-DF2 that found a state over 0.1 eV lower (3% of a mean formation energy) in 6 of them, by at most 0.8 eV. The larger ones among them had had about 50 to 65 starts on PET-MAD, where later ones have 112."], "formation_energy_eV": {"reaction": "Mo(solid) + NH3(g) → MoN* + 1.5 H2(g)", "rev-vdW-DF2": -0.21, "r²SCAN+rVV10": -0.17, "optB88-vdW": -0.27, "RPBE": 0.09, "range": "0.36 eV, 195% of their mean size (0.10 eV without RPBE)", "signs": "differ, but only by RPBE's"}, "in_rev-vdW-DF2": {"bonded": "Mo to 7 Mo; N to 2 Mo", "bonds_to_the_slab_Å": {"Mo1–Mo(s)": [2.49, 2.62, 2.79, 2.91, 2.93, 3.02, 3.15], "N2–Mo(s)": [2.0, 2.07]}, "own_bonds_Å": {"Mo1–N2": 1.91}, "bader_charge_e": -0.84, "bader_charges_e": {"Mo1": 0.36, "N2": -1.2}, "work_function_eV": {"clean": 4.27, "with_it": 4.37}, "d_band_centre_of_the_bonded_atoms_when_clean_eV": -0.17, "largest_move_of_a_slab_atom_Å": 0.19, "wavenumbers_cm-1": "111 145 187 325 440 589", "poses_and_their_eV_above_it_on_the_structures_mesh": [["Mo to 7 Mo; N to 2 Mo", 0.0], ["Mo to 7 Mo; N to 3 Mo", 0.33], ["Mo to 6 Mo; N to 4 Mo", 0.52]], "structure_Å": "Mo1 0.00 0.00 0.92; N2 -0.30 -1.87 1.17; Mo(s) -0.13 0.04 -1.56; Mo(s) -2.67 0.54 -0.66; Mo(s) 0.69 -2.43 -0.57; Mo(s) 1.57 2.00 -0.70; Mo(s) -0.96 2.48 0.06; Mo(s) 2.45 -0.35 0.07; Mo(s) -1.98 -1.96 0.10"}, "run_times": ["a search for a fragment's poses with the learned potential PET-MAD (86 atoms): 114 s on 16 vCPUs (AMD EPYC).", "relaxations with a learned potential, and not DFT (86 atoms): 9 s on one shared H100.", "rev-vdW-DF2 relaxation of a slab, 6 runs (84 to 86 atoms): 71 to 459 s each on 16 vCPUs (AMD EPYC, Intel Xeon).", "rev-vdW-DF2 single point on a slab, with a search for lower electronic states, 3 runs (84 to 86 atoms): 55 to 929 s each on 16 vCPUs (AMD EPYC, Intel Xeon).", "r²SCAN+rVV10 single point on a slab, with a search for lower electronic states, 2 runs (84 to 86 atoms): 183 to 190 s each on 16 vCPUs (AMD EPYC).", "optB88-vdW single point on a slab, with a search for lower electronic states, 2 runs (84 to 86 atoms): 81 to 84 s each on 16 vCPUs (AMD EPYC, Intel Xeon).", "RPBE single point on a slab, with a search for lower electronic states, 2 runs (84 to 86 atoms): 168 to 206 s each on 16 vCPUs (Intel Xeon).", "rev-vdW-DF2 force constants of an adsorbate by finite differences in the DFT code (86 atoms): 939 s on 16 vCPUs (Intel Xeon)."]}